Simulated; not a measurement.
{"formula": "ScTi2Ga4", "space_group": "I4/mmm", "property": "electron–phonon coupling and superconductivity", "method": {"name": "An attempt at harmonic phonons and their coupling to the electrons by linear response in r²SCAN, without spin–orbit coupling, and then at the isotropic Eliashberg equations, with an assumed μ* of 0.13, the conventional value (arXiv:cond-mat/9604124), which we take at the phonons' root mean square energy", "program": "dft", "known_error": "In our tests on 39 superconductors it gave 0.3 to 5.5 times the measured transition temperature, and typically 1.3 times, on 20 its λ was typically 1.5 times the value inferred from experiment, and a few metals that hardly superconduct, or don't, got transitions of up to 12 K."}, "notes": ["Spin fluctuations are left out, and if they are strong here they would lower the transition, or remove it.", "The remaining notes are on the crystal's structure and ground state.", "r²SCAN can give a metal moments that are too large, or that the real one lacks, and can choose the wrong order."], "caution": "Some of these results are doubtful; see the notes after them.", "structure": {"cell": {"a": 6.546, "c": 5.494}, "sites": [["Sc", "2a", 0, 0, 0], ["Ti", "4d", 0, 0.5, 0.25], ["Ga", "8h", 0.3017, 0.3017, 0]], "relaxed_in": "r²SCAN", "starting_structure": "a calculated one from the Materials Project"}, "values": {"electron_phonon_coupling_lambda": null, "superconducting_temperature_K": null}, "ground_state": {"method": "r²SCAN", "program": "dft", "energy_above_hull_meV_per_atom": 0, "magnetic_order": "antiferromagnetic"}, "notes_on_the_results": {"notes": ["No value is given. The ground state has moments, which a run in PBEsol didn't keep, and this calculation is of the crystal without them.", "The run's numbers follow all the same. They may be far off.", "The DFT code relaxed the crystal again in r²SCAN, where its volume is 0.6% smaller and its cell's proportions change by 2%. Linear response gave its harmonic phonons and their coupling to the electrons, on a mesh that stands for a supercell 16 Å wide. The electrons' smearing of 0.4 eV, with which the phonons were calculated, can hide a weak charge-density wave. For the sums over the Fermi surface, the phonons and their coupling were interpolated onto a much denser mesh.", "Coupling: λ = 0.39, with 0.62 states per eV per atom at r²SCAN's Fermi level. The phonons that couple have a logarithmic mean of 17.5 meV and a root mean square of 21.5 meV, so λ⟨ω²⟩ = 182 meV². That product goes inversely as the mass of the atoms that move, so it weighs light atoms most, and compares the strength of scattering only between crystals of like masses. The highest phonon is 39.7 meV.", "Phonons under 16.5 meV give half of λ. By wavevector, the 44% of the zone that couples most strongly gives half. The three lowest of the 21 branches give 26%. By the atoms that move, Sc gives 0.05, Ti gives 0.11 and Ga gives 0.24.", "Transition: the isotropic Eliashberg equations give 0.27 K with an assumed repulsion of μ* = 0.13 at the phonons' root mean square energy, 0.68 K with 0.10 and none down to 0.1 K with 0.16. McMillan's formula gives 0.32 K, and Allen and Dynes's 0.33 K.", "The anisotropic equations, which let the gap vary over the Fermi surface as it can in a clean crystal, and follow the density of states away from the Fermi level, give 0.36 K. At a quarter of that temperature, the middle 90% of the states at the Fermi level have gaps of 0.031 to 0.069 meV, a spread of 76% of their mean. With a transition under 1 K, that spread is unsure, and isn't among the values.", "The coupling makes the electrons 1 + λ = 1.39 times as heavy, and with that their heat capacity over the temperature is γ = 14.26 mJ/(mol K²) per formula unit. The bands alone give a plasma energy of E = 3.8 eV and a Fermi speed of v = 0.38 × 10⁶ m/s, in the mean over directions. Without defects, the London penetration depth is then ħc√(1 + λ)/E = 61 nm. Mitrović's fit gives a superconducting gap of Δ = 0.0417 meV for the isotropic transition, and so a coherence length of ħv/(πΔ(1 + λ)) = 1390 nm.", "With an eighth of the points on the mesh for the Fermi surface, λ comes out within 1%, and the transition within 0.1 K. The full mesh's density of states is within 3% of the converged one. The phonons' own mesh wasn't refined. The phonons were calculated directly at none of the wavevectors that would double the primitive cell, so an instability there could be missed."]}, "run_times": {"this_property": ["r²SCAN single point, 2 runs (7 atoms): 5 s (5×5×5 k-mesh) and 10 s (9×9×9 k-mesh) on 4 vCPUs (AMD EPYC).", "r²SCAN relaxation (7 atoms, 7×7×7 k-mesh, 5 steps): 10 s on 4 vCPUs (AMD EPYC).", "r²SCAN DFPT electron–phonon coupling with its ground state, Boltzmann resistivity and Eliashberg equations (7 atoms, 6×6×6 k-mesh, 3×3×3 q-mesh, 16×16×16 fine k- and q-mesh): 5.8 min on 60 vCPUs (AMD EPYC).", "Together these used 5.9 vCPU-hours."]}}